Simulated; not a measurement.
{"formula": "Bi2BrF5", "space_group": "Immm", "property": "relaxed structure and formation energy", "method": {"name": "r²SCAN", "program": "dft", "known_error": "On oxides and halides in our tests, it missed measured formation enthalpies by 0.07 eV per atom and volumes by 1% on average. Its competing phases and elements may have used any of our builds. Put on one zero, their energies agreed within 0.13 meV per atom in nine of ten, but about one magnetic run in fifty ended in another state."}, "notes": ["A learned potential took the relaxation's first steps, and DFT finished it. No distortion of lower symmetry was looked for, except any that an order of spins or orbitals brings, so the crystal may be unstable against one.", "The values with spin–orbit coupling rest on a further run, with no atom moved. All the others leave it out. In our tests on four compounds of Pb, formation energies lay 0.12 eV per atom below measured enthalpies on average without the coupling, and 0.03 below with it.", "The hull is built from a list of measured and predicted phases of these elements, in the same method. Most of those were relaxed by a learned potential and then loosely by DFT, which in a few left the potential's cell as it was.", "Without spin–orbit coupling, which lowers free atoms of Tl, Pb, Bi and Po, the cohesive energy is too high.", "A label such as F1 counts that element's sites, in the structure's order.", "The formation energy is relative to rhombohedral Bi, solid Br₂ and F₂ molecules.", "Our list of phases has no other structure of this formula, so none was compared.", "Without spin–orbit coupling, the gap in r²SCAN of a compound of Pb, Bi or Po can be far wider than the real one, as it is in PbTe and Bi₂Te₃.", "With spin–orbit coupling a gap in r²SCAN is usually too narrow, so it needn't be nearer the real one than the gap without."], "structure": {"cell": {"a": 3.9, "b": 7.196, "c": 9.411}, "sites": [["Bi", "4i", 0, 0, 0.2664], ["Br", "2b", 0, 0.5, 0.5], ["F", "2c", 0.5, 0.5, 0], ["F", "8l", 0, 0.3213, 0.1796]], "relaxed_in": "r²SCAN", "before_relaxation": {"source": "a calculated one from the Alexandria database", "space_group": "Immm", "cell": {"a": 3.936, "b": 7.27, "c": 9.49}, "sites": [["Bi", "4i", 0, 0, 0.2652], ["Br", "2b", 0, 0.5, 0.5], ["F", "2c", 0.5, 0.5, 0], ["F", "8l", 0, 0.321, 0.1813]]}}, "values": {"formation_energy_eV_per_atom": -2.283, "energy_above_hull_meV_per_atom": 34, "cohesive_energy_eV_per_atom": 3.57, "band_gap_eV": 3.92, "gap_is_direct": false, "least_direct_gap_eV": 3.96, "density_g_per_cm3": 7.45, "volume_Å3_per_atom": 16.51, "magnetic_order": "none", "formation_energy_with_spin_orbit_eV_per_atom": -2.133, "band_gap_with_spin_orbit_eV": 3.0, "least_direct_gap_with_spin_orbit_eV": 3.0, "dimensions_of_bonding": 3, "is_polar": false, "nearest_neighbours_Å": {"Bi–F": 2.2, "Bi–Br": 3.18}, "neighbours": {"Bi": "7 F (1 at 2.20, 4 at 2.39 and 2 at 2.45 Å) and 2 Br at 3.18 Å", "Br": "4 Bi at 3.18 Å", "F1": "2 Bi at 2.20 Å (180° apart)", "F2": "3 Bi (2 at 2.39 and 1 at 2.45 Å)"}, "shortest_distances_of_other_pairs_Å": {"Bi–Bi": 3.9}, "lowest_mixture_of_other_formulas": [{"formula": "BiF3", "space_group": "Pnma", "share_of_atoms": 0.833, "formation_energy_eV_per_atom": -2.612, "structure_is_from": "the Materials Project"}, {"formula": "BiBr3", "space_group": "C2/m", "share_of_atoms": 0.167, "formation_energy_eV_per_atom": -0.839, "structure_is_from": "the Materials Project"}], "energy_above_that_mixture_meV_per_atom": 34}, "notes_on_the_results": {"notes": ["Through its 2 Br and 7 F, Bi shares faces with 2 Bi, edges with 5 Bi, and corners with 3 Bi.", "No moments survive from a start with parallel spins.", "The band gap is indirect, from a point near k = (0.3, 0, 0) to the zone-boundary point k = (0.5, 0, 0.5). The least direct gap lies at the zone-boundary point k = (0.5, 0, 0.5). Here k is in the reciprocal axes of the conventional cell."]}, "run_times": {"relaxation_and_ground_state": ["The learned potential PET-MAD, first guess at the structure, which DFT may not use (8 atoms): 14 s on 4 vCPUs (Intel Xeon).", "r²SCAN single point, 2 runs (8 atoms): 4 s (45 k-points) and 8 s (72 k-points, spin-polarised) on 4 vCPUs (Intel Xeon).", "r²SCAN relaxation (8 atoms, 72 k-points, 7 steps): 10 s on 4 vCPUs (Intel Xeon).", "r²SCAN relaxation (8 atoms, 288 k-points, 4 steps): 5 s on 16 vCPUs (AMD EPYC).", "r²SCAN single point with band energies, 2 runs (8 atoms, 72 k-points): 5 s (bands at 32 k-points) and 9 s (bands at 102 k-points) on 4 vCPUs (Intel Xeon).", "r²SCAN+SOC single point with band energies (8 atoms, 45 k-points, bands at 10 k-points): 9 s on 4 vCPUs (Intel Xeon).", "r²SCAN+SOC single point with band energies (8 atoms, 45 k-points, with a search for the band edges over many further k-points): 5 s on 16 vCPUs (Intel Xeon).", "Together these used 6.6 vCPU-minutes."]}}